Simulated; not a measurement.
{"formula": "Y2RuIrZn", "space_group": "Imm2", "property": "optical response and colour of a metal", "method": {"name": "r²SCAN", "program": "dft", "known_error": "In our tests on 21 metals, its reflectance near 633 nm missed the measured one by 4 percentage points in the median, but by 19 to 28 in copper, TiN and AuAl₂, and in an earlier test by 38 in VN."}, "notes": ["The spectrum is that of independent particles, without local fields or spin–orbit coupling. The free electrons' damping isn't calculated, but taken as 0.1 eV. The transitions between bands are smeared by 0.1 eV, and their lifetimes, which would smooth peaks and dips, are left out.", "A reflectance is a flat surface's at normal incidence, and the colour is that of its mirror reflection in daylight. They and ε are means over polarisations. The film is free-standing and has that mean ε, and the sunlight is AM1.5G. The sphere is far smaller than the wavelength, and a value for a range is a mean over photon energy. The dip is the lowest clear local minimum from 390 to 750 nm, and its place is only rough.", "The lowest plasmon is taken as the first energy at which ε₁ rises through zero with an ε₂ under 2, or under 5 if that zero is sharp. The strongest peak of energy loss can lie far higher. Over 8 eV ε₁ often grazes zero, so the plasmon can be many eV wide, and another zero could have counted. Its energy hasn't been tested against measurement."], "structure": {"cell": {"a": 4.192, "b": 8.268, "c": 5.744}, "sites": [["Y", "4d", 0, 0.2921, 0], ["Ru", "2a", 0, 0, 0.2771], ["Ir", "2a", 0, 0, 0.7218], ["Zn", "2b", 0, 0.5, 0.5046]], "relaxed_in": "r²SCAN", "starting_structure": "a calculated one from the Open Quantum Materials Database"}, "values": {"unscreened_plasma_energy_of_free_electrons_eV": 3.87, "least_unscreened_plasma_energy_over_polarisations_eV": 3.4, "polarisation_of_plasmon_and_onset": "along c", "lowest_plasmon_eV": 13.0, "interband_onset_eV": null, "reflectance_percent": {"450 nm": 47, "550 nm": 47, "633 nm": 51, "650 nm": 52}, "permittivity_at_633_nm": {"ε1": -0.19, "ε2": 16}, "dip_in_reflectance": {"wavelength_nm": 490, "reflectance_percent": 44}, "interband_ε2": {"0.5 eV": 46, "0.75 eV": 32, "1 eV": 38, "1.25 eV": 32, "1.5 eV": 23, "2 eV": 15, "3 eV": 17, "5 eV": 6.1}, "plasmonic_quality_−ε1/ε2_at_633_nm": 0.01, "colour_CIELAB": {"L*": 75, "a*": 4, "b*": 1, "C*": 4}, "sunlight_absorbed_by_an_opaque_piece_percent": 44, "daylight_through_a_10_nm_film_percent": 30, "width_of_hyperbolic_range_eV": 0.0, "absorption_of_a_small_sphere_in_water_um2_per_um3": {"400 to 700 nm": 14, "700 to 1350 nm": 5.4}, "mean_interband_ε2_from_800_to_2500_nm": 33}, "ground_state": {"method": "r²SCAN", "program": "dft", "energy_above_hull_meV_per_atom": 4, "magnetic_order": "none"}, "notes_on_the_results": {"notes": ["The free electrons' plasma energy is 3.87 eV (3.8 along a, 3.4 along b and 4.3 along c). The plasmon is given for light polarised along c, where the crystal conducts best. That polarisation's ε₁ first rises through zero at 2.28 eV, but with an ε₂ of 14 that is too damped to count as a plasmon. The lowest zero that is sharp, or has little loss, is the plasmon at 13.00 eV.", "Up to 8 eV, the mean ε₂ of the transitions between bands has local peaks of 39 at 1.1 eV and 17 at 3.1 eV. For light polarised along c, the ε₂ of the transitions between bands is already over 1 at 0.3 eV, the lowest energy that is looked at, so no onset is given. A clear window, in which it stays under 1 just above the plasmon, is looked for only where the plasmon lies under 5 eV.", "At 633 nm, by axis, ε is −5.8 + 17i along a, 6.0 + 14i along b and −0.78 + 16i along c. Depending on the polarisation, it reflects 59% along a, 43% along b and 51% along c, a contrast of 16 points.", "The absorption of a small sphere of it in water has no strong, clear peak between 0.5 and 5 eV, but rises to 84 μm² per μm³ by 5 eV. The sphere's plasmon needs ε₁ near −3.5 and a small ε₂.", "From 0.67 eV to 2.39 eV, ε₁ is negative for one polarisation and positive for another, and that is the widest of several such stretches. But to count as hyperbolic it has to be larger in size than ε₂ in both, and no such range is 0.05 eV wide. Within that stretch it comes nearest at 0.87 eV, where ε is 18 + 40i along a, 9.7 + 26i along b and −14 + 33i along c."]}, "run_times": {"this_property": ["r²SCAN single point with independent-particle optics (5 atoms, 576 k-points, 50 empty bands, k·p interpolation between the k-points): 15 min on 4 vCPUs (AMD EPYC)."]}}